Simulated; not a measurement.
{"material": "amorphous Si₀.₈Hf₀.₂O₂ on InGaAs₂", "family": "amorphous insulators on silicon, germanium and other cubic channels", "design": {"channel": "InGaAs2", "host": "Si", "guest": "Hf", "share": 0.2, "nitrogen": 0}, "what": "one cell of amorphous Si₀.₈Hf₀.₂O₂", "formula": "Hf7O70Si28", "method": "Quenched from the melt with the learned potential PET-MAD, which also gave the vibrations, and relaxed with its cell in r²SCAN (our DFT code). The gap with vibrations is from one snapshot, so its difference from the gap at rest is noisy. A gap is at Γ. It passes over one filled level for every 20 anions, and up to as many empty ones that are spread over fewer than ten atoms. The optical permittivity is from r²SCAN in VASP.", "check_against_measurements": {"summary": "This method failed its check, against internal photoemission from one group on 12 channels and photoemission from seven groups on silicon. Between channels, a change in the insulator's conduction edge over the channel's valence edge was 0.68 eV off (root mean square), where 0.5 was allowed and predicting no change gives 0.70. A change of insulator was 0.69 eV off for electrons, against 0.64, and 0.87 for holes, against 0.92. Without silica, both were about twice as far off as predicting no change. Against internal photoemission, the conduction edges of insulators other than silica lay 0.5 eV too low on silicon, on average, and 0.5 eV too high on germanium. Barriers for holes were 0.7 eV too high on average, and Al₂O₃'s and HfO₂'s on silicon 0.9 to 2.3 eV too high. Nine of the alloy channels weren't compared, SiGe among them. The channel's gap, which the barrier for electrons subtracts, is unchecked, as are the density, the permittivity and the bonds.", "properties": {}}, "caveats": ["By our own rule, a cell is partly crystallised if its cations' strongest Bragg peak is over half a perfect crystal's. Glassy ones have 0.15 to 0.4 of it, and some lie between.", "The hybrid's gaps of these glasses can miss those of real films by about 2 eV either way. Silica's is 9.9 eV against a measured 8.9 (Afanas'ev and Stesmans, 2000)."], "quench_ps": 13.8, "partly_crystallised": false, "density_g_cm3": 3.176, "optical_permittivity_zz": 2.317, "gap_ev": {"r2scan": 5.39, "hse06": 6.458, "dielectric_dependent_pbe0": 9.042, "dielectric_dependent_pbe0_with_vibrations": 8.847}, "cations": {"Hf": {"anions_around": 5.571, "median_bond_angstrom": 2.026}, "Si": {"anions_around": 4.0, "median_bond_angstrom": 1.62}}, "largest_force_left_ev_angstrom": 0.036, "structure_from_learned_potential": {"lattice_angstrom": [[11.83, 0.0, 0.0], [0.0, 11.83, 0.0], [0.0, 0.0, 11.83]], "sites_fractional": [["Si", 0.8718, 0.8213, 0.9397], ["O", 0.6653, 0.1444, 0.1052], ["Si", 0.2402, 0.0163, 0.3155], ["Si", 0.1886, 0.8161, 0.0173], ["Hf", 0.1469, 0.4039, 0.6387], ["O", 0.4556, 0.2319, 0.1186], ["O", 0.6176, 0.5903, 0.9596], ["Si", 0.3124, 0.995, 0.7165], ["Si", 0.2769, 0.6549, 0.5788], ["O", 0.0142, 0.1145, 0.5571], ["Si", 0.9463, 0.4372, 0.1943], ["O", 0.6078, 0.621, 0.51], ["O", 0.4213, 0.9596, 0.6407], ["O", 0.8064, 0.0473, 0.4954], ["O", 0.3533, 0.7046, 0.2449], ["O", 0.2295, 0.2479, 0.0957], ["O", 0.5349, 0.5248, 0.3199], ["Si", 0.3568, 0.2323, 0.759], ["O", 0.2702, 0.5182, 0.6031], ["O", 0.3096, 0.8341, 0.0779], ["O", 0.3886, 0.6474, 0.013], ["Si", 0.0022, 0.436, 0.8952], ["O", 0.3404, 0.0611, 0.0477], ["Hf", 0.6864, 0.7252, 0.0921], ["Hf", 0.6921, 0.0114, 0.0071], ["O", 0.4011, 0.1862, 0.8786], ["Si", 0.5561, 0.9569, 0.6158], ["O", 0.0218, 0.4224, 0.5241], ["O", 0.8486, 0.3996, 0.1095], ["O", 0.0215, 0.1588, 0.0954], ["O", 0.4688, 0.2789, 0.6899], ["O", 0.3089, 0.9021, 0.3495], ["O", 0.484, 0.4819, 0.0989], ["O", 0.5866, 0.8226, 0.6076], ["Hf", 0.1113, 0.8078, 0.7651], ["O", 0.7804, 0.0561, 0.8736], ["O", 0.6846, 0.4159, 0.4346], ["Si", 0.579, 0.4778, 0.1993], ["Hf", 0.7383, 0.4552, 0.9961], ["O", 0.3196, 0.1139, 0.2579], ["O", 0.8968, 0.9495, 0.24], ["O", 0.173, 0.7014, 0.6528], ["Si", 0.3969, 0.7363, 0.1172], ["Si", 0.0945, 0.2724, 0.0794], ["O", 0.9761, 0.5702, 0.177], ["Si", 0.4105, 0.0567, 0.9325], ["O", 0.6572, 0.2559, 0.5814], ["O", 0.1187, 0.9307, 0.0067], ["Si", 0.5737, 0.501, 0.4495], ["O", 0.8373, 0.1466, 0.6862], ["O", 0.0612, 0.3658, 0.1743], ["O", 0.6608, 0.2221, 0.7927], ["O", 0.5386, 0.0159, 0.9466], ["Si", 0.7777, 0.8863, 0.2455], ["Si", 0.1188, 0.1701, 0.4838], ["O", 0.6982, 0.945, 0.3409], ["O", 0.0611, 0.3275, 0.9573], ["O", 0.6302, 0.3324, 0.9969], ["O", 0.8649, 0.44, 0.887], ["O", 0.1807, 0.2604, 0.5628], ["Si", 0.9684, 0.3464, 0.4271], ["O", 0.05, 0.2438, 0.3876], ["O", 0.1111, 0.7244, 0.0882], ["O", 0.4686, 0.7742, 0.4266], ["Si", 0.4826, 0.5531, 0.9777], ["Si", 0.3353, 0.168, 0.1325], ["O", 0.5299, 0.7618, 0.1262], ["O", 0.8947, 0.7048, 0.0204], ["O", 0.9519, 0.811, 0.8275], ["O", 0.6966, 0.9046, 0.1342], ["O", 0.4358, 0.5035, 0.8586], ["Si", 0.6069, 0.3031, 0.6995], ["O", 0.9107, 0.4137, 0.3262], ["Si", 0.6881, 0.0488, 0.4242], ["Hf", 0.0137, 0.9971, 0.1234], ["O", 0.577, 0.0248, 0.499], ["Si", 0.8821, 0.1369, 0.5606], ["O", 0.6408, 0.0176, 0.7045], ["Si", 0.3469, 0.7721, 0.3632], ["O", 0.774, 0.75, 0.2384], ["O", 0.2899, 0.3521, 0.7456], ["O", 0.0541, 0.4363, 0.7687], ["Si", 0.5223, 0.723, 0.5405], ["O", 0.3467, 0.9721, 0.8465], ["O", 0.2014, 0.7641, 0.89], ["Si", 0.5905, 0.2582, 0.108], ["O", 0.1937, 0.9338, 0.6945], ["O", 0.7336, 0.8126, 0.9406], ["O", 0.6878, 0.5505, 0.1518], ["O", 0.2943, 0.1297, 0.6971], ["O", 0.6155, 0.3454, 0.2134], ["O", 0.1983, 0.0734, 0.435], ["O", 0.1352, 0.9844, 0.239], ["Hf", 0.4308, 0.4635, 0.6948], ["O", 0.0437, 0.5501, 0.9624], ["O", 0.4771, 0.4485, 0.5277], ["Si", 0.0099, 0.637, 0.0629], ["O", 0.4136, 0.6699, 0.6187], ["O", 0.6027, 0.4355, 0.7196], ["O", 0.2656, 0.7005, 0.4508], ["Si", 0.7293, 0.1066, 0.7623], ["O", 0.8548, 0.2679, 0.4887], ["O", 0.6812, 0.1811, 0.3788], ["Si", 0.7101, 0.2866, 0.461], ["O", 0.8928, 0.9347, 0.0129]]}, "structure_after_r2scan": {"lattice_angstrom": [[11.467, -0.025, 0.088], [-0.025, 11.85, -0.004], [0.088, -0.004, 12.142]], "sites_fractional": [["Si", 0.8689, 0.8204, 0.9462], ["O", 0.6863, 0.1455, 0.0989], ["Si", 0.24, 0.0167, 0.3181], ["Si", 0.1884, 0.8265, 0.0226], ["Hf", 0.1436, 0.4016, 0.6442], ["O", 0.4658, 0.2223, 0.1166], ["O", 0.6175, 0.591, 0.968], ["Si", 0.3125, 0.9936, 0.7189], ["Si", 0.2774, 0.6527, 0.5801], ["O", 0.0126, 0.0955, 0.5265], ["Si", 0.9521, 0.4403, 0.199], ["O", 0.6118, 0.6221, 0.4926], ["O", 0.4155, 0.9413, 0.6422], ["O", 0.793, 0.0428, 0.4798], ["O", 0.3325, 0.6961, 0.2477], ["O", 0.2349, 0.2427, 0.0998], ["O", 0.5257, 0.5103, 0.3197], ["Si", 0.3606, 0.232, 0.7584], ["O", 0.2693, 0.5171, 0.6073], ["O", 0.312, 0.8338, 0.0837], ["O", 0.3778, 0.6391, 0.0214], ["Si", 0.0104, 0.4401, 0.9024], ["O", 0.3438, 0.0576, 0.0416], ["Hf", 0.6828, 0.7257, 0.0966], ["Hf", 0.7039, 0.0116, 0.0013], ["O", 0.3981, 0.19, 0.878], ["Si", 0.5525, 0.9537, 0.6101], ["O", 0.0185, 0.4223, 0.53], ["O", 0.8521, 0.4016, 0.117], ["O", 0.0152, 0.1679, 0.0972], ["O", 0.4783, 0.2807, 0.6956], ["O", 0.2938, 0.8941, 0.3479], ["O", 0.4826, 0.4756, 0.0989], ["O", 0.5944, 0.8244, 0.5862], ["Hf", 0.1116, 0.8076, 0.7705], ["O", 0.7883, 0.0425, 0.8591], ["O", 0.6889, 0.416, 0.4306], ["Si", 0.5766, 0.4737, 0.1995], ["Hf", 0.7411, 0.4568, 0.0053], ["O", 0.3287, 0.0997, 0.2498], ["O", 0.8722, 0.972, 0.2365], ["O", 0.1795, 0.7042, 0.6613], ["Si", 0.3857, 0.7264, 0.1248], ["Si", 0.0992, 0.2764, 0.0821], ["O", 0.9788, 0.5739, 0.1797], ["Si", 0.4149, 0.0609, 0.9277], ["O", 0.6656, 0.2598, 0.5806], ["O", 0.1211, 0.943, 0.0253], ["Si", 0.573, 0.4983, 0.4454], ["O", 0.8437, 0.1292, 0.669], ["O", 0.0711, 0.3715, 0.1748], ["O", 0.677, 0.218, 0.7851], ["O", 0.5488, 0.0279, 0.9386], ["Si", 0.7542, 0.8995, 0.2404], ["Si", 0.1253, 0.1694, 0.4835], ["O", 0.6647, 0.9555, 0.3301], ["O", 0.0719, 0.333, 0.9624], ["O", 0.6373, 0.3291, 0.9937], ["O", 0.8691, 0.4424, 0.8971], ["O", 0.1659, 0.25, 0.5815], ["Si", 0.9758, 0.3486, 0.4283], ["O", 0.069, 0.2539, 0.3905], ["O", 0.1075, 0.7328, 0.0885], ["O", 0.4631, 0.7699, 0.4167], ["Si", 0.4786, 0.5499, 0.9818], ["Si", 0.3415, 0.1589, 0.1301], ["O", 0.5222, 0.746, 0.1401], ["O", 0.888, 0.7031, 0.0257], ["O", 0.9507, 0.809, 0.8372], ["O", 0.6761, 0.9074, 0.1281], ["O", 0.4381, 0.5041, 0.8614], ["Si", 0.6208, 0.3034, 0.6997], ["O", 0.9204, 0.4167, 0.3291], ["Si", 0.6682, 0.0538, 0.418], ["Hf", 0.0069, 0.0086, 0.1335], ["O", 0.56, 0.0322, 0.5012], ["Si", 0.8792, 0.1251, 0.5424], ["O", 0.6371, 0.0142, 0.698], ["Si", 0.3342, 0.7651, 0.3628], ["O", 0.7656, 0.7637, 0.2387], ["O", 0.2918, 0.3508, 0.7438], ["O", 0.0593, 0.4418, 0.7767], ["Si", 0.5247, 0.7236, 0.5259], ["O", 0.3514, 0.975, 0.8445], ["O", 0.2026, 0.7808, 0.8962], ["Si", 0.6028, 0.2545, 0.104], ["O", 0.1848, 0.9403, 0.704], ["O", 0.7273, 0.8142, 0.945], ["O", 0.6867, 0.553, 0.1576], ["O", 0.3075, 0.1275, 0.6931], ["O", 0.6234, 0.3438, 0.2058], ["O", 0.22, 0.0841, 0.4351], ["O", 0.1203, 0.0009, 0.2548], ["Hf", 0.4381, 0.4626, 0.6996], ["O", 0.0499, 0.5547, 0.9684], ["O", 0.4815, 0.4494, 0.5339], ["Si", 0.0095, 0.6393, 0.0665], ["O", 0.4182, 0.6725, 0.6103], ["O", 0.6146, 0.4358, 0.7199], ["O", 0.2568, 0.6942, 0.4551], ["Si", 0.7353, 0.0965, 0.7529], ["O", 0.8586, 0.2602, 0.477], ["O", 0.6664, 0.187, 0.3791], ["Si", 0.7102, 0.2871, 0.4587], ["O", 0.8894, 0.9343, 0.0189]]}, "run_times": ["r²SCAN and HSE06 on the channel's crystal in our DFT code (8 atoms): 279 s on 16 vCPUs (AMD EPYC).", "melt, quench and vibrations of the glass with PET-MAD, 6 runs (105 atoms): 878 to 936 s each on 4 vCPUs (Intel Xeon).", "r²SCAN relaxation of the glass in our DFT code, 6 runs (105 atoms): 92 to 231 s each on 16 vCPUs (AMD EPYC, Intel Xeon).", "levels of the glass in our DFT code, once with HSE06 and twice with dielectric-dependent PBE0, 6 runs (105 atoms): 227 to 608 s each on 16 vCPUs (AMD EPYC, Intel Xeon).", "melt and quench of the insulator on the channel with PET-MAD, 10 runs (250 atoms): 634 to 1,808 s each on 16 vCPUs (AMD EPYC, Intel Xeon).", "r²SCAN relaxation of the stack in our DFT code, 10 runs (250 atoms): 285 to 564 s each on 16 vCPUs (AMD EPYC, Intel Xeon)."]}